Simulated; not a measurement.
{"formula": "BiIn4Te3", "space_group": "I4/mmm", "property": "Bader charges", "method": {"name": "r²SCAN+rVV10, with Bader's analysis of the density", "program": "our DFT code", "known_error": "In our tests on over 100 crystals, our DFT code's and VASP's mean charges of an element differed by 0.01 e in the median, and by about 0.3 e at most, in perchlorates, where our DFT code's match a calculation with all the electrons."}, "notes": ["Sites are numbered by element in the order of the structure's list, and are given only where an element's atoms differ by 0.05 e or more.", "A Bader charge is not an oxidation state: in a salt it's usually smaller, and in an alloy it also counts how the atoms share the space.", "Our own script averages the atoms' charges, and gives any maximum of the density on a bond between two like atoms of a non-metal or metalloid to those atoms.", "Electrons between the atoms, as in an electride, count as an atom's unless the density has a maximum there.", "The values leave out spin–orbit coupling."], "structure": {"cell": {"a": 6.193, "c": 12.381}, "sites": [["Bi", "2a", 0, 0, 0], ["In", "4c", 0, 0.5, 0], ["In", "4e", 0, 0, 0.2505], ["Te", "2b", 0, 0, 0.5], ["Te", "4d", 0, 0.5, 0.25]], "relaxed_in": "r²SCAN+rVV10", "starting_structure": "a calculated one from the Alexandria database"}, "values": {"mean_charges_e": {"Bi": -0.36, "In": 0.61, "Te": -0.69}, "charges_of_unlike_sites_e": {"In1": 0.57, "In2": 0.64}, "mean_basin_volumes_Å3": {"Bi": 35.2, "In": 23.3, "Te": 36.3}}, "ground_state": {"method": "r²SCAN+rVV10", "program": "our DFT code", "energy_above_hull_meV_per_atom": 26, "magnetic_order": "none"}, "run_times": {"this_property": ["Our DFT code, r²SCAN+rVV10 single point with Bader charges (8 atoms, 392 k-points): 25 s on 4 vCPUs (AMD EPYC)."]}}